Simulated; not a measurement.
{"formula": "Rb3Ag(SeO4)2", "space_group": "P-3m1", "property": "refractive index and optical absorption", "method": {"name": "r²SCAN by independent particles, moved to HSE06's gap, without excitons, local fields, phonons or spin–orbit coupling", "program": "dft", "known_error": "In our tests on 54 crystals with direct gaps over 1.2 eV, it missed the refractive index measured below the gap by 3% on average, while Abbe numbers were about a quarter too high, and absorption near the edge was often only half the measured."}, "notes": ["The remaining notes are on the crystal's structure and ground state.", "r²SCAN puts Cu's and Ag's filled d levels too high, so such a compound's gap is typically 0.8 to 1.5 eV too narrow, and can close."], "structure": {"cell": {"a": 6.014, "c": 7.818}, "sites": [["Rb", "1a", 0, 0, 0], ["Rb", "2d", "1/3", "2/3", 0.3335], ["Ag", "1b", 0, 0, 0.5], ["Se", "2d", "1/3", "2/3", 0.7742], ["O", "2d", "1/3", "2/3", 0.9828], ["O", "6i", 0.1843, 0.8157, 0.6986]], "relaxed_in": "r²SCAN", "starting_structure": "a calculated one from the Alexandria database"}, "values": {"refractive_index_at_long_wavelengths": 1.69, "electronic_permittivity": 2.86, "refractive_index_at_589_nm": 1.71, "refractive_index_at_589_nm_by_polarisation": {"across c": 1.71, "along c": 1.73}, "birefringence_at_long_wavelengths": 0.018, "birefringence_at_589_nm": 0.018, "abbe_number": 44, "onset_of_direct_absorption_at_1_per_μm_eV": 4.82, "onset_above_band_gap_eV": 0.57, "onset_of_direct_absorption_at_10_per_μm_eV": 5.92, "direct_absorption_at_589_nm_per_μm": 0, "efficiency_of_an_ideal_solar_cell_0.5_μm_thick_by_direct_absorption_percent": 0.0}, "ground_state": {"method": "r²SCAN", "program": "dft", "energy_above_hull_meV_per_atom": 14, "magnetic_order": "none"}, "notes_on_the_results": {"notes": ["Every transition is moved up by 1.34 eV, which makes the least direct gap 4.36 eV, as in HSE06. The band gap in HSE06 is 4.26 eV, and without phonons nothing is absorbed between the two.", "The transition across r²SCAN's least direct gap, at Γ, is forbidden or nearly so: its Kane energy 2|p|²/m is under 0.01 eV. The first transition at that point whose mean Kane energy is 1 eV or more lies 1.50 eV higher.", "Direct absorption that is under 1 per μm, but can still matter in a thick piece, begins at the least direct gap of 4.36 eV.", "Some polarisation reaches 1 per μm at 4.71 eV, and at 5.14 eV all of them do, a spread of 0.43 eV. By axis, it is first reached at 4.71 eV across c and 5.14 eV along c.", "Up to 11 eV, the mean ε₂, smoothed by 0.1 eV, has peaks of 2.3 at 6.8 eV, 1.6 at 7.9 eV and 2.7 at 10.1 eV.", "The onsets share the error of HSE06's gap. In our tests on crystals other than halides to which it gave 4 to 6 eV, HSE06 missed 14 measured band gaps by 0.4 eV on average, nearly always too narrow, and 28 edges of absorption by as much, either way."]}, "run_times": {"this_property": ["HSE06 single point with band energies (14 atoms, 36 k-points, bands at 3 k-points): 19 s on 16 vCPUs (Intel Xeon).", "r²SCAN single point with independent-particle optics (14 atoms, 100 k-points, 113 bands, k·p interpolation between the k-points): 20 s on 4 vCPUs (AMD EPYC).", "r²SCAN single point with independent-particle optics (14 atoms, 100 k-points, 1 k-point for the optics, 25 empty bands): 8 s on 4 vCPUs (AMD EPYC).", "Together these used 6.9 vCPU-minutes."]}}